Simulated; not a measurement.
{"formula": "Fe4Ni15Zn", "space_group": "P4/mmm", "property": "electric field gradients and quadrupole couplings", "method": {"name": "r²SCAN", "program": "our DFT code", "known_error": "In our tests on 74 crystals, none a known magnet or with a U, 83 quadrupole couplings lay typically 10% from the measured ones, but small ones can be far off, and in four salts with nearly degenerate d orbitals Fe's Mössbauer splittings were mostly 1.6 to 3 times too large."}, "notes": ["The gradients are for atoms at rest. Vzz is the tensor's principal value of largest size. A coupling is the size of eQVzz/h, for the isotope's tabulated quadrupole moment Q (Stone, IAEA, INDC(NDS)-0833, 2021). A site's number counts its element's sites in the structure's order.", "The gradients are those of the magnetic state, whose order, uneven filling of the orbitals or slight distortion can give a site a gradient or an asymmetry that the structure's symmetry forbids. Where it makes a site's atoms differ, the largest is given. An NQR line leaves out the hyperfine field of that order, which would split it.", "The remaining notes are on the crystal's structure and ground state.", "r²SCAN can give a metal moments that are too large, or that the real one lacks, and can choose the wrong order."], "caution": "Some of these results are doubtful; see the notes after them.", "values": {"sites": {"Fe1": {"Vzz_1e21_V_per_m2": 0.22, "asymmetry": 0.0}, "Fe2": {"Vzz_1e21_V_per_m2": -0.07, "asymmetry": 0.0}, "Ni1": {"Vzz_1e21_V_per_m2": 0.97, "asymmetry": 0.0, "isotope": "61Ni", "quadrupole_coupling_size_MHz": 3.8, "highest_NQR_line_MHz": 1.9}, "Ni2": {"Vzz_1e21_V_per_m2": 0.95, "asymmetry": 0.06, "isotope": "61Ni", "quadrupole_coupling_size_MHz": 3.72, "highest_NQR_line_MHz": 1.86}, "Ni3": {"Vzz_1e21_V_per_m2": 0.72, "asymmetry": 0.0, "isotope": "61Ni", "quadrupole_coupling_size_MHz": 2.81, "highest_NQR_line_MHz": 1.4}, "Ni4": {"Vzz_1e21_V_per_m2": 0.94, "asymmetry": 0.0, "isotope": "61Ni", "quadrupole_coupling_size_MHz": 3.68, "highest_NQR_line_MHz": 1.84}, "Ni5": {"Vzz_1e21_V_per_m2": -0.41, "asymmetry": 0.73, "isotope": "61Ni", "quadrupole_coupling_size_MHz": 1.62, "highest_NQR_line_MHz": 0.879}, "Ni6": {"Vzz_1e21_V_per_m2": 1.04, "asymmetry": 0.28, "isotope": "61Ni", "quadrupole_coupling_size_MHz": 4.09, "highest_NQR_line_MHz": 2.07}, "Zn": {"Vzz_1e21_V_per_m2": 0.3, "asymmetry": 0.0, "Vzz_axis": "along c", "isotope": "67Zn", "quadrupole_coupling_size_MHz": 0.896, "highest_NQR_line_MHz": 0.269}}}, "structure": {"cell": {"a": 3.519, "c": 17.544}, "sites": [["Fe", "2g", 0, 0, 0.199], ["Fe", "2g", 0, 0, 0.3998], ["Ni", "1c", 0.5, 0.5, 0], ["Ni", "2e", 0, 0.5, 0.5], ["Ni", "2h", 0.5, 0.5, 0.2013], ["Ni", "2h", 0.5, 0.5, 0.4003], ["Ni", "4i", 0, 0.5, 0.102], ["Ni", "4i", 0, 0.5, 0.3004], ["Zn", "1a", 0, 0, 0]], "relaxed_in": "r²SCAN", "starting_structure": "a calculated one from the Alexandria database"}, "ground_state": {"method": "r²SCAN", "program": "our DFT code", "energy_above_hull_meV_per_atom": 0, "magnetic_order": "ferromagnetic"}, "notes_on_the_results": {"notes": ["At Zn, a coarser mesh of k-points changes the gradient by 24%.", "The gradient at Ni1, Ni2, Ni3, Ni4, Ni5 and Ni6 is less sure than the known error says. In our repeats of gradients over 0.3 × 10²¹ V/m² that passed our other checks, our DFT code's and VASP's sizes differed by over a quarter at 17 of 48 sites of Ni and 12 of 44 of Ir, against 4% of all others.", "At Fe1, Fe2, Ni1, Ni2, Ni3, Ni4, Ni5 and Ni6, a coarser mesh of k-points may change the gradient by up to a quarter, or by 0.04 × 10²¹ V/m² where it is small."]}, "run_times": {"this_property": ["Our DFT code, r²SCAN single point with electric field gradients, 2 runs (20 atoms, spin-polarised): 2.3 min (392 k-points) and 5.9 min (900 k-points) on 16 vCPUs (Intel Xeon)."]}}